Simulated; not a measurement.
{"material": "amorphous Ge₂₉As₂₂Se₂₇S₂₂", "nominal_atomic_percent": {"As": 22.0, "Ge": 29.0, "S": 22.0, "Se": 27.0}, "how_its_cells_were_made": "A learned potential (a NEP) cooled 6 melts of about 100 atoms (starting temperature 1200 K) at 0.7 K/ps, under 0.3 GPa, and another, PET-MAD, annealed them. VASP, in r²SCAN+rVV10 without spin, then relaxed each glass's atoms and volume at 0 K. The melts were cooled under a load, which was chosen to bring six trial glasses near their measured densities. So fast a quench leaves more disorder than a real glass has, and the composition may really crystallise or unmix.", "cell": "Number 4 of 6. One cell's values scatter about the glass's.", "atoms_in_the_cell": {"As": 22, "Ge": 29, "S": 22, "Se": 27}, "structure": {"method": "A learned potential's quench, last relaxed in r²SCAN+rVV10 by our DFT code.", "cubic_cell_side_angstrom": 14.033, "positions_angstrom": {"As": [[8.96, 10.22, 12.3], [6.07, 0.65, 3.97], [2.15, 11.34, 12.18], [2.81, 13.74, 11.83], [9.14, 8.65, 10.43], [10.06, 7.85, 6.89], [4.37, 12.67, 3.85], [10.15, 0.72, 4.49], [11.33, 10.76, 12.77], [7.6, 2.64, 0.45], [8.18, 12.1, 10.95], [11.17, 1.93, 7.86], [11.75, 0.5, 11.66], [1.53, 8.83, 8.95], [10.9, 5.65, 7.72], [9.76, 7.63, 4.44], [7.45, 0.1, 7.57], [7.44, 9.66, 9.02], [11.88, 6.94, 9.62], [2.14, 6.44, 9.58], [7.98, 6.61, 11.36], [6.07, 11.57, 12.03]], "Ge": [[9.21, 12.5, 4.78], [2.4, 4.66, 13.01], [4.13, 3.66, 4.85], [8.95, 13.63, 1.73], [1.37, 7.72, 0.59], [10.59, 4.64, 2.19], [13.42, 4.53, 1.23], [11.57, 3.7, 10.99], [7.4, 7.01, 4.24], [2.01, 0.95, 5.3], [4.7, 12.98, 10.54], [8.12, 4.74, 1.56], [7.03, 8.51, 0.85], [5.63, 9.47, 10.73], [13.86, 5.58, 9.13], [5.6, 1.2, 6.33], [10.58, 13.09, 13.26], [7.75, 7.53, 7.81], [13.38, 13.37, 7.62], [1.93, 6.72, 5.82], [8.33, 1.61, 2.99], [3.29, 10.11, 10.22], [0.0, 9.7, 3.08], [5.05, 2.17, 11.85], [2.14, 11.03, 6.05], [12.25, 10.61, 5.24], [0.13, 12.32, 11.12], [2.73, 4.41, 2.19], [2.67, 11.02, 1.43]], "S": [[11.75, 5.77, 0.56], [5.56, 0.96, 9.95], [4.86, 11.79, 1.87], [6.28, 8.46, 2.97], [8.73, 11.61, 2.84], [11.24, 13.7, 8.14], [8.35, 13.31, 13.6], [3.97, 11.74, 8.79], [1.96, 3.17, 5.22], [12.96, 11.65, 3.42], [7.16, 4.9, 3.57], [13.58, 13.7, 12.79], [13.58, 3.51, 10.03], [8.51, 6.75, 0.63], [2.71, 8.92, 7.01], [7.3, 12.51, 6.01], [12.34, 3.16, 2.59], [13.77, 9.23, 0.91], [10.23, 10.94, 6.05], [5.54, 3.42, 6.56], [11.12, 5.84, 11.41], [3.97, 5.25, 0.39]], "Se": [[0.82, 13.87, 9.36], [3.89, 5.89, 4.11], [3.13, 5.58, 7.63], [6.08, 7.21, 6.19], [7.07, 3.35, 12.25], [2.37, 13.85, 3.23], [2.27, 9.73, 3.76], [13.22, 5.53, 6.83], [3.46, 8.74, 0.62], [0.92, 6.57, 12.59], [7.74, 5.58, 9.2], [0.84, 6.15, 2.41], [10.8, 5.49, 4.41], [13.7, 0.68, 5.72], [9.15, 1.8, 6.41], [3.49, 0.24, 6.99], [11.29, 13.9, 1.36], [5.76, 7.41, 11.9], [11.41, 2.46, 13.0], [3.16, 3.56, 11.06], [12.24, 11.04, 10.53], [13.66, 11.0, 7.16], [4.34, 0.59, 13.53], [0.87, 3.12, 0.02], [9.84, 2.54, 9.72], [4.84, 2.41, 2.95], [12.94, 8.41, 4.74]]}}, "density": {"method": "The volume that VASP's r²SCAN+rVV10 gave after the learned potential's quench.", "known_error": "It was about 4% under the measured density in 32 chalcogenide glasses and films.", "g_per_cm3": 3.96}, "thermal_conductivity": {"method": "Calculated by the harmonic theory of Allen and Feldman, in r²SCAN+rVV10 without spin, by our plane-wave PAW DFT code. That relaxed the cell's atoms again at its volume, to 0.003 eV/Å, and found its force constants by perturbation theory, at 300 eV and Γ. They were interpolated to 4×4×4 wavevectors. The long-ranged forces of the Born charges are left out in this cell, where the filled and empty levels at that k-point, which may be a defect's, lie within 0.5 eV, and the levels there are smeared by 0.05 eV. A mode's diffusivity sums its couplings to the others by the heat flux, and we gave that sum's delta function a Gaussian's standard deviation of 0.49 meV, which is four spacings of the lower half of the modes. The modes have Bose–Einstein statistics, and the structure is frozen at every temperature. Anharmonicity, the long free paths of sound waves, any electrons' heat and a film's interfaces are left out.", "known_error": "It usually reads low, and it failed its check on changes. For about 35 chalcogenide glasses and films at room temperature, it gave a median of about 0.75 of the measured value, and 0.6 to 1.15 for eight in ten. Most bulk selenides read about 0.7, as did Ge₂Sb₂Te₅, the best-measured film, while one laboratory's films and two Te-rich glasses mostly read high. It followed the changes among bulk Ge–Ga–Se glasses, but among like tellurides it did worse than assuming none. Other temperatures are unchecked, and many such glasses soften or crystallise below 600 K.", "cautions": ["Some of these results are doubtful; see the notes after them."], "at_300_k_w_per_m_k": 0.169, "along_x_y_and_z_at_300_k_w_per_m_k": [0.182, 0.163, 0.161], "by_temperature_w_per_m_k": {"100 K": 0.15, "150 K": 0.161, "200 K": 0.165, "250 K": 0.167, "300 K": 0.169, "400 K": 0.17, "500 K": 0.171, "600 K": 0.171}, "notes_on_the_results": {"cautions": ["In this cell, some interpolated modes away from Γ are imaginary, and are left out."]}}, "run_times": ["r²SCAN+rVV10 relaxation, perturbation theory and Allen–Feldman sums in our DFT code (100 atoms): 738 s on 16 vCPUs (AMD EPYC)."]}